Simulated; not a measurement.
{"series": "surface segregation, as the strain changes (dopant: Si; its sublattice: cation sites; crystal: GaN; face: (10-10); cover: none)", "what_changes": "the strain", "about": "These values are gathered from the members' own records, and the series may have further members that aren't given here. A pair of members is compared in the methods that have both. The methods disagree on it if two put it in opposite orders, each by more than any stated margin, and it's otherwise too close to tell if one is within that margin. Signs are counted likewise. A percentage is null where the mean size is within the margin. Agreement between methods doesn't show that they're right.", "quantities": [{"quantity": "the segregation energy from a deep layer to the lowest site in the outermost layer of the atoms that it replaces, with any cover left in place, in eV", "methods_and_checks": ["Plane-wave PAW DFT on slabs in the DFT code, with no zero-point terms. The structures were relaxed with r²SCAN+rVV10, and any other method is a single point on those. This sort of step missed our check against measurements. Against 6 measured segregation enthalpies on Si(001) and Ge(001), r²SCAN+rVV10 was off by 0.29 eV on average (53% of their mean size), and too low in 4. On the same structures the error was 0.30 eV (53%) in HSE06-D3(BJ), 0.26 eV (47%) in rev-vdW-DF2, 0.28 eV (51%) in RPBE. Of 9 differences over 0.3 eV between those cases, r²SCAN+rVV10 had the right sign in 8, and was off by 0.39 eV (72%) on average. The references are all one laboratory's, from growth that may not have reached equilibrium, and no compound was checked. RPBE has no dispersion term, so can put a state that dispersion binds, as it does a large adsorbed molecule, far too high. The methods' agreement is therefore also counted without it. "], "members": [{"member": "strained by −3.0% in its plane", "note": "Its own record lists a doubt. Its deep reference's carrier is trapped far from the dopant, so the value depends on that depth.", "r²SCAN+rVV10": -0.22, "HSE06-D3(BJ)": -0.23, "rev-vdW-DF2": -0.04, "RPBE": -0.04}, {"member": "none", "note": "Its own record lists a doubt. Its deep reference's carrier is trapped far from the dopant, so the value depends on that depth.", "r²SCAN+rVV10": -0.27, "HSE06-D3(BJ)": -0.28, "rev-vdW-DF2": -0.1, "RPBE": -0.13}, {"member": "strained by +3.0% in its plane", "note": "Its own record lists a doubt. On a finer k-mesh, r²SCAN+rVV10 gives 0.02 eV. The program warned of one of its states in HSE06-D3(BJ).", "r²SCAN+rVV10": -0.15, "HSE06-D3(BJ)": -0.23, "rev-vdW-DF2": 0.17, "RPBE": 0.09}], "agreement": {"margin": 0.03, "all methods but RPBE": {"on_each_member's_sign": {"agree": 2, "disagree": 1}, "on_each_pair's_order": {"agree": 2, "disagree": 0, "too_close_to_tell": 1}}, "all methods": {"on_each_member's_sign": {"agree": 2, "disagree": 1}, "on_each_pair's_order": {"agree": 2, "disagree": 0, "too_close_to_tell": 1}}, "HSE06-D3(BJ) against r²SCAN+rVV10": {"on_each_member's_sign": {"agree": 3, "disagree": 0}, "on_each_pair's_order": {"agree": 2, "disagree": 0, "too_close_to_tell": 1}, "mean_difference": -0.0333, "mean_absolute_difference_as_percent_of_the_mean_size": 15.6, "mean_absolute_difference_in_changes_between_members_as_percent_of_their_mean_size": 58.3}, "rev-vdW-DF2 against r²SCAN+rVV10": {"on_each_member's_sign": {"agree": 2, "disagree": 1}, "on_each_pair's_order": {"agree": 3, "disagree": 0}, "mean_difference": 0.223, "mean_absolute_difference_as_percent_of_the_mean_size": 104.7, "mean_absolute_difference_in_changes_between_members_as_percent_of_their_mean_size": 125.0}, "RPBE against r²SCAN+rVV10": {"on_each_member's_sign": {"agree": 2, "disagree": 1}, "on_each_pair's_order": {"agree": 3, "disagree": 0}, "mean_difference": 0.187, "mean_absolute_difference_as_percent_of_the_mean_size": 87.5, "mean_absolute_difference_in_changes_between_members_as_percent_of_their_mean_size": 83.3}}}, {"quantity": "the segregation energy from a deep layer to the lowest site in the second outermost layer of the atoms that it replaces, with any cover left in place, in eV", "methods_and_checks": ["Plane-wave PAW DFT on slabs in the DFT code, with no zero-point terms. The structures were relaxed with r²SCAN+rVV10, and any other method is a single point on those. This sort of step missed our check against measurements. Against 6 measured segregation enthalpies on Si(001) and Ge(001), r²SCAN+rVV10 was off by 0.29 eV on average (53% of their mean size), and too low in 4. On the same structures the error was 0.30 eV (53%) in HSE06-D3(BJ), 0.26 eV (47%) in rev-vdW-DF2, 0.28 eV (51%) in RPBE. Of 9 differences over 0.3 eV between those cases, r²SCAN+rVV10 had the right sign in 8, and was off by 0.39 eV (72%) on average. The references are all one laboratory's, from growth that may not have reached equilibrium, and no compound was checked. RPBE has no dispersion term, so can put a state that dispersion binds, as it does a large adsorbed molecule, far too high. The methods' agreement is therefore also counted without it. "], "members": [{"member": "strained by −3.0% in its plane", "note": "Its own record lists a doubt. Its deep reference's carrier is trapped far from the dopant, so the value depends on that depth.", "r²SCAN+rVV10": -1.27, "HSE06-D3(BJ)": -1.34, "rev-vdW-DF2": -1.14, "RPBE": -1.11}, {"member": "none", "note": "Its own record lists a doubt. Its deep reference's carrier is trapped far from the dopant, so the value depends on that depth.", "r²SCAN+rVV10": -1.18, "HSE06-D3(BJ)": -1.24, "rev-vdW-DF2": -1.07, "RPBE": -1.07}, {"member": "strained by +3.0% in its plane", "note": "Its own record lists a doubt. On a finer k-mesh, r²SCAN+rVV10 gives -0.77 eV. The program warned of one of its states in HSE06-D3(BJ).", "r²SCAN+rVV10": -0.93, "HSE06-D3(BJ)": -1.05, "rev-vdW-DF2": -0.69, "RPBE": -0.74}], "agreement": {"margin": 0.03, "all methods but RPBE": {"on_each_member's_sign": {"agree": 3, "disagree": 0}, "on_each_pair's_order": {"agree": 3, "disagree": 0}}, "all methods": {"on_each_member's_sign": {"agree": 3, "disagree": 0}, "on_each_pair's_order": {"agree": 3, "disagree": 0}}, "HSE06-D3(BJ) against r²SCAN+rVV10": {"on_each_member's_sign": {"agree": 3, "disagree": 0}, "on_each_pair's_order": {"agree": 3, "disagree": 0}, "mean_difference": -0.0833, "mean_absolute_difference_as_percent_of_the_mean_size": 7.4, "mean_absolute_difference_in_changes_between_members_as_percent_of_their_mean_size": 17.6}, "rev-vdW-DF2 against r²SCAN+rVV10": {"on_each_member's_sign": {"agree": 3, "disagree": 0}, "on_each_pair's_order": {"agree": 3, "disagree": 0}, "mean_difference": 0.16, "mean_absolute_difference_as_percent_of_the_mean_size": 14.2, "mean_absolute_difference_in_changes_between_members_as_percent_of_their_mean_size": 38.2}, "RPBE against r²SCAN+rVV10": {"on_each_member's_sign": {"agree": 3, "disagree": 0}, "on_each_pair's_order": {"agree": 3, "disagree": 0}, "mean_difference": 0.153, "mean_absolute_difference_as_percent_of_the_mean_size": 13.6, "mean_absolute_difference_in_changes_between_members_as_percent_of_their_mean_size": 23.5}}}]}